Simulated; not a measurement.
{"formula": "CuRh2O4", "space_group": "I4_1/amd", "property": "electron–phonon coupling and superconductivity", "method": {"name": "An attempt at harmonic phonons and their coupling to the electrons by linear response in r²SCAN, without spin–orbit coupling, and then at the isotropic Eliashberg equations, with an assumed μ* of 0.13, the conventional value (arXiv:cond-mat/9604124), which we take at the phonons' root mean square energy", "program": "dft", "known_error": "In our tests on 39 superconductors it gave 0.3 to 5.5 times the measured transition temperature, and typically 1.3 times, on 20 its λ was typically 1.5 times the value inferred from experiment, and a few metals that hardly superconduct, or don't, got transitions of up to 12 K."}, "notes": ["The DFT code relaxed the crystal again in r²SCAN, where its volume is 0.6% larger and its cell's proportions change by 3%. Linear response gave its harmonic phonons and their coupling to the electrons, on a mesh that stands for a supercell 12 Å wide. The electrons' smearing of 0.4 eV, with which the phonons were calculated, can hide a weak charge-density wave. For the sums over the Fermi surface, the phonons and their coupling were interpolated onto a much denser mesh.", "The remaining notes are on the crystal's structure and ground state.", "A real form can lie above another if it is made at high pressure or temperature. DFT can also misrank two forms, as r²SCAN puts rutile above anatase, and hcp Co above bcc.", "r²SCAN binds monovalent Cu in oxides too weakly against divalent Cu and the metal, by about 0.1 eV for each Cu atom in our test against measurement. So it makes Cu₂O unstable against CuO and Cu, though the real one is stable.", "Without a U, r²SCAN can turn an insulating oxide or halide with moments into a metal.", "r²SCAN can give a metal moments that are too large, or that the real one lacks, and can choose the wrong order."], "caution": "Some of these results are doubtful; see the notes after them.", "structure": {"origin_choice": 2, "cell": {"a": 6.155, "c": 8.045}, "sites": [["Cu", "4a", 0, 0.75, 0.125], ["Rh", "8d", 0, 0, 0.5], ["O", "16h", 0, 0.0326, 0.2473]], "relaxed_in": "r²SCAN", "starting_structure": "a measured one from the Crystallography Open Database"}, "values": {"electron_phonon_coupling_lambda": null, "superconducting_temperature_K": null}, "ground_state": {"method": "r²SCAN", "program": "dft", "energy_above_hull_meV_per_atom": 19, "magnetic_order": "ferromagnetic"}, "notes_on_the_results": {"notes": ["No value is given. The ground state has moments, which a run in PBEsol didn't keep, and this calculation is of the crystal without them.", "The run for the linear response has 4.2 times as many states at the Fermi level as the ground state's, so its coupling could be that of another state. Relaxed again, its volume is 0.6% larger and its cell's proportions change by 3%. The run's numbers follow all the same. They may be far off.", "Coupling: λ = 0.84, with 1.40 states per eV per atom at r²SCAN's Fermi level. The density of states is averaged over much less than 0.1 eV, and a mean over that range differs from it. The phonons that couple have a logarithmic mean of 24.3 meV and a root mean square of 37.1 meV, so λ⟨ω²⟩ = 1152 meV². That product goes inversely as the mass of the atoms that move, so it weighs light atoms most, and compares the strength of scattering only between crystals of like masses. The highest phonon is 70.8 meV.", "Phonons under 24.7 meV give half of λ. By wavevector, the 45% of the zone that couples most strongly gives half. The three lowest of the 42 branches give 19%. By the atoms that move, Cu gives 0.21, Rh gives 0.32 and O gives 0.31.", "Transition: the isotropic Eliashberg equations give 10.7 K with an assumed repulsion of μ* = 0.13 at the phonons' root mean square energy, 13.7 K with 0.10 and 8.1 K with 0.16. McMillan's formula gives 11.9 K, and Allen and Dynes's 12.5 K.", "The anisotropic equations, which let the gap vary over the Fermi surface as it can in a clean crystal, and follow the density of states away from the Fermi level, give 15.9 K. At a quarter of that temperature, the middle 90% of the states at the Fermi level have gaps of 2.34 to 3.02 meV, a spread of 26% of their mean.", "The coupling makes the electrons 1 + λ = 1.84 times as heavy, and with that their heat capacity over the temperature is γ = 42.32 mJ/(mol K²) per formula unit. The bands alone give a plasma energy of E = 1.5 eV and a Fermi speed of v = 0.08 × 10⁶ m/s, in the mean over directions. Without defects, the London penetration depth is then ħc√(1 + λ)/E = 174 nm. Mitrović's fit gives a superconducting gap of Δ = 1.7 meV for the isotropic transition, and so a coherence length of ħv/(πΔ(1 + λ)) = 5.65 nm.", "With an eighth of the points on the mesh for the Fermi surface, λ comes out within 1%, and the transition within 0.1 K. The density of states on the mesh for the Fermi surface is 7% above the converged one, so λ is probably about as much too high. The figure that is given for the states at the Fermi level is the converged one, and not the mesh's. There were 2 runs, in which the phonons' mesh, the k-points and the Fermi surface's mesh stood for supercells of the following widths. At 12, 36 and 83 Å, the Fermi surface wasn't well resolved, and λ was 0.84. The run at 12, 36 and 119 Å gave this result. The phonons' own mesh wasn't refined.", "The Fermi level lies on a narrow peak, where the density of states is 47% above its mean over about 0.2 eV either way. The smeared phonons don't feel that peak, and scattering would wash it out, so λ may be too high.", "The remaining notes are on the crystal's structure and ground state.", "The crystal lies 19 meV per atom above another structure of this formula, one built by analogy with a form of NaRh₂O₄, in space group Pnma."]}, "run_times": {"this_property": ["r²SCAN single point, 2 runs (14 atoms): 10 s (75 k-points) and 31 s (600 k-points) on 4 vCPUs (Intel Xeon).", "r²SCAN relaxation (14 atoms, 7×7×7 k-mesh, 6 steps): 15 s on 16 vCPUs (Intel Xeon).", "r²SCAN DFPT electron–phonon coupling with its ground state, Boltzmann resistivity and Eliashberg equations, 2 runs (14 atoms, 6×6×6 k-mesh, 2×2×2 q-mesh): 31 min (14×14×14 fine k- and q-mesh) and 38 min (20×20×20 fine k- and q-mesh) on 60 vCPUs (Intel Xeon).", "Together these used 70 vCPU-hours."]}}